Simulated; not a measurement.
{"formula": "KCu2(SeO4)2(OH)2", "space_group": "C2/m", "property": "refractive index and optical absorption", "method": {"name": "r²SCAN by independent particles, moved to HSE06's gap, without excitons, local fields, phonons or spin–orbit coupling", "program": "dft", "known_error": "We have no test on magnets, and in our tests on 54 other crystals with direct gaps over 1.2 eV, it missed the refractive index measured below the gap by 3% on average."}, "notes": ["HSE06 can hold up moments and open a false gap in a compound of more than divalent copper that is really a metal.", "The onsets share the error of HSE06's gap. In our tests on nine magnetic oxides of copper, HSE06's gap was always wider than the measured one, by 1.4 eV on average.", "The remaining notes are on the crystal's structure and ground state.", "r²SCAN can choose the wrong magnetic order, or give one to a crystal that really has none."], "caution": "Some of these results are doubtful; see the notes after them.", "structure": {"cell": {"a": 11.873, "b": 7.095, "c": 6.764, "beta": 115.18}, "sites": [["K", "2a", 0, 0, 0], ["Cu", "4f", 0.25, 0.25, 0.5], ["H", "4i", 0.2809, 0, 0.3009], ["Se", "4i", 0.2886, 0, 0.8832], ["O", "4i", 0.1384, 0, 0.7719], ["O", "4i", 0.2425, 0, 0.4061], ["O", "4i", 0.3601, 0, 0.147], ["O", "8j", 0.1603, 0.3087, 0.2047]], "relaxed_in": "r²SCAN", "starting_structure": "a calculated one from the Alexandria database"}, "values": {"refractive_index_at_long_wavelengths": 2.19, "electronic_permittivity": 4.81, "refractive_index_at_589_nm": 1.34, "refractive_index_at_589_nm_by_polarisation": {"along b": 0.06, "at 6° from a": 1.62, "nearly perpendicular to the ab plane": 2.16}, "birefringence_at_long_wavelengths": 1.232, "birefringence_at_589_nm": 2.109, "abbe_number": null, "onset_of_direct_absorption_at_1_per_μm_eV": 1.53, "onset_above_band_gap_eV": 0.0, "onset_of_direct_absorption_at_10_per_μm_eV": 1.53, "direct_absorption_at_589_nm_per_μm": 2.0, "efficiency_of_an_ideal_solar_cell_0.5_μm_thick_by_direct_absorption_percent": 27.0}, "ground_state": {"method": "r²SCAN", "program": "dft", "energy_above_hull_meV_per_atom": 61, "magnetic_order": "antiferromagnetic", "kind_of_order_is_decided_in_this_method": false}, "notes_on_the_results": {"notes": ["Every transition is moved up by 1.01 eV, which makes the least direct gap 1.53 eV, as in HSE06. That is also its band gap.", "The transition across r²SCAN's least direct gap is weak: its Kane energy 2|p|²/m is 0.23 eV, as a mean over polarisations. No transition at that point up to 3.0 eV higher has a mean Kane energy of 1 eV. But absorption is strong just above that gap, so the transition across the least direct gap doesn't describe the edge.", "Some polarisation reaches 1 per μm at 1.53 eV, and at 3.20 eV all of them do, a spread of 1.67 eV. The first polarisation lies along b and the last at 5° from a, 90° apart. In between, the strongest absorption falls back to 0.53 per μm, at 2.32 eV.", "Up to 9 eV, the mean ε₂, smoothed by 0.1 eV, has 6 peaks, of which the lowest in energy and the most prominent are 1.9 at 2.8 eV, 1.7 at 4.2 eV, 1.0 at 5.9 eV and 1.5 at 7.3 eV.", "Light of 589 nm lies above the direct gap, so the index there is the real part of a complex one, which we haven't tested and which can change fast with the wavelength. The mean index rises by 1.7767 from 656 to 486 nm, for an Abbe number of 0.2, which doesn't count, since the crystal absorbs at or near those wavelengths.", "Sunlight (AM1.5G) offers 27.9 mA/cm² above the band gap of 1.53 eV, of which a film 500 nm thick on a mirror, with no reflection at its front, absorbs 23.8. With only the radiative loss of a perfect absorber with that gap, a film's efficiency would be 27.0%. That is as uncertain as the absorption near the edge.", "The shift exceeds the gap that it corrects, so the strength of the absorption near the edge is uncertain. Where that absorption is strong, the index is uncertain too, even at long wavelengths. In a magnet one shift for all transitions is crude, and those within an ion's own shell, which colour many such crystals, are missing. Its magnetic order, with its orbitals, has less symmetry than the given structure, and so adds to any difference between polarisations. Domains, or warmth, would average that part out. Local fields, which are strong in a molecule or a molecular ion, would lower the index most along its bonds, and can halve the birefringence.", "The remaining notes are on the crystal's structure and ground state.", "The magnetic order is undecided, since the lowest states are too close to rank with confidence.", "The gap depends on the order: in r²SCAN and on the same k-points, another state, with a net moment of 1.0 μB per formula unit, has no gap.", "In its magnetic order, a distortion shifts atoms by up to 0.01 Å, which is averaged out in the structure that is given.", "Without a U, the gap in r²SCAN of a compound with moments on an open d shell can be several times too narrow."]}, "run_times": {"this_property": ["HSE06 single point with band energies (34 atoms, 18 k-points, bands at 9 k-points, spin-polarised): 39 min on 32 vCPUs (Intel Xeon).", "r²SCAN single point with independent-particle optics (34 atoms, 192 k-points, 249 bands, k·p interpolation between the k-points, spin-polarised): 5.0 min on 16 vCPUs (AMD EPYC).", "r²SCAN single point with independent-particle optics (34 atoms, 192 k-points, 1 k-point for the optics, 45 empty bands, spin-polarised): 2.4 min on 16 vCPUs (AMD EPYC).", "Together these used 23 vCPU-hours."]}}